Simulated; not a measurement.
{"formula": "Ag2PdIrF8", "space_group": "P-1", "property": "altermagnetism and spin splitting", "method": {"name": "r²SCAN", "program": "dft", "known_error": "Its classing of a given order agreed with a second analysis for all 137 antiferromagnets in our tests, so it is as sure as the calculated order and structure."}, "notes": ["These values belong to the calculated collinear order, which may well not be the real one, and another order would have others.", "The values leave out spin–orbit coupling.", "The remaining notes are on the crystal's structure and ground state.", "The magnetic orders were compared without spin–orbit coupling, which is strong on Ir, and can change which is lowest.", "r²SCAN can choose the wrong magnetic order, or give one to a crystal that really has none."], "caution": "The crystal's structure or ground state is in some doubt; see the notes after the results.", "structure": {"cell": {"a": 4.808, "b": 5.207, "c": 7.083, "alpha": 86.31, "beta": 89.76, "gamma": 86.41}, "sites": [["Ag", "2i", 0.4461, 0.5127, 0.7468], ["Pd", "1a", 0, 0, 0], ["Ir", "1b", 0, 0, 0.5], ["F", "2i", 0.1346, 0.1339, 0.7393], ["F", "2i", 0.1124, 0.291, 0.3424], ["F", "2i", 0.3071, 0.7342, 1.0094], ["F", "2i", 0.3451, 0.7976, 0.4657]], "relaxed_in": "r²SCAN", "starting_structure": "a calculated one from the Alexandria database"}, "values": {"is_altermagnet": false, "largest_spin_moment_within_a_sphere_μB": 0.46}, "ground_state": {"method": "r²SCAN", "program": "dft", "energy_above_hull_meV_per_atom": 25, "magnetic_order": "antiferromagnetic", "kind_of_order_is_decided_in_this_method": false}, "notes_on_the_results": {"notes": ["In the calculated order, spins are opposed in all of the Ir–Ir pairs at 4.81 Å and in all at 5.21 Å. The real crystal's pattern can be another.", "It isn't an altermagnet, since a translation takes one spin's atoms to the other's, which makes the two spins' bands the same at every k-point. None of the orders that were searched is one.", "The remaining notes are on the crystal's structure and ground state.", "The magnetic order is undecided, since the lowest states are too close to rank with confidence.", "The gap depends on the order: in r²SCAN and on the same k-points, another state, with a net moment of 1.0 μB per formula unit, has a gap that is 0.13 eV narrower.", "Without a U, the gap in r²SCAN of a compound with moments on an open d shell can be several times too narrow."]}}